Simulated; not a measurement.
{"formula": "EuMg3Ge3", "space_group": "Cmcm", "property": "orbital make-up of the electronic states", "method": {"name": "r²SCAN, with Löwdin's projections of the states", "program": "our DFT code", "known_error": "In our tests on 61 crystals, our DFT code and VASP agreed within 0.05 eV on a centre and 1 point on a share nine times in ten, but another choice of orbitals often changes a share by 10 to 60% of itself, and typically moves a centre by 0.1 eV, or by 0.3 for an early metal's d and 0.7 for a metal's p."}, "notes": ["Our DFT code projects the states on free atoms' orbitals, made orthogonal by Löwdin's method, and our own script averages over energy, so counts and shares are approximate.", "A shell's centre is the mean energy of the middle 80% of its filled states, over all its element's atoms, and its marks are the means around their 10% and 90% points. Its count includes its share of the bonds, so a formally empty shell has one too.", "Energies are from the Fermi level, and states are counted down to −12 eV, or −17 for Eu 5d, Ge 4s and Ge 4p. A shell may have gaps between its marks, so its centre is a mean and needn't be a level. Weight in a distant band can pull a mark far out, and the centre too.", "Densities of states are of both spins, and are converged to about 5%, except beside narrow peaks and in dips. Those at the Fermi level are averaged over about 0.1 eV, so beside a steep edge they take in its tail.", "The rest of the states lies in shells that aren't named, such as most elements' outer s, or in no orbital, as between the atoms. Most metals' empty p shells aren't projected on, so their neighbours' counts and shares take in part of that weight.", "The d shell of Eu is wide enough to take in part of the neighbours' states, so its weight in the filled states and at the Fermi level can be too high.", "These states are calculated without spin–orbit coupling, which would split Eu 4f.", "The remaining notes are on the crystal's structure and ground state.", "r²SCAN puts Eu's filled 4f levels too high, which narrows the gap of a compound of divalent Eu or closes it, and its volume can be 5% too small.", "r²SCAN can choose the wrong magnetic order in a metal."], "structure": {"cell": {"a": 4.484, "b": 30.785, "c": 4.531}, "sites": [["Eu", "4c", 0, 0.0551, 0.25], ["Mg", "4c", 0, 0.6462, 0.25], ["Mg", "4c", 0, 0.7499, 0.25], ["Mg", "4c", 0, 0.8531, 0.25], ["Ge", "4c", 0, 0.1984, 0.25], ["Ge", "4c", 0, 0.4025, 0.25], ["Ge", "4c", 0, 0.4823, 0.25]], "relaxed_in": "r²SCAN", "starting_structure": "a calculated one from the Materials Project"}, "values": {"filled_shells": {"Eu 5d": {"electrons_per_atom": 1.7, "centre_eV": -3.35, "lower_mark_eV": -9.7, "upper_mark_eV": -0.7}, "Eu 4f": {"electrons_per_atom": 6.9, "centre_eV": -0.45, "lower_mark_eV": -0.6, "upper_mark_eV": -0.4}, "Ge 4s": {"electrons_per_atom": 1.5, "centre_eV": -9.1, "lower_mark_eV": -11.0, "upper_mark_eV": -4.6}, "Ge 4p": {"electrons_per_atom": 3.7, "centre_eV": -3.05, "lower_mark_eV": -5.8, "upper_mark_eV": -1.3}}, "states_at_the_fermi_level_per_eV_per_atom": 0.18, "mean_states_per_eV_per_atom_in_ranges_from_the_fermi_level": {"−1.5 to 0 eV": 0.85, "−0.3 to 0 eV": 0.27, "0 to 0.3 eV": 0.26, "0 to 1.5 eV": 0.35}, "shares_at_the_fermi_level_percent": {"Ge 4p": 25, "Eu 4f": 20, "Eu 5d": 19, "Ge 4s": 8, "the rest": 27}, "states_at_the_fermi_level_per_eV_per_atom_of_its_element": {"Eu 5d": 0.25, "Eu 4f": 0.26, "Ge 4s": 0.036, "Ge 4p": 0.11}}, "ground_state": {"method": "r²SCAN", "program": "our DFT code", "energy_above_hull_meV_per_atom": 10, "magnetic_order": "antiferromagnetic"}, "notes_on_the_results": {"notes": ["Within 1.5 eV of the Fermi level the density of states, per eV and atom and averaged over about 0.1 eV, is highest (4.22) at −0.45 eV. It stays above half of that from −0.58 to −0.33 eV. Within 1.5 eV of the Fermi level it is lowest (0.18) at the Fermi level."]}, "run_times": {"this_property": ["Our DFT code, r²SCAN single point with density of states (14 atoms, 8×8×8 k-mesh, 15×15×15 k-mesh for the density of states, spin-polarised): 8.8 min on 16 vCPUs (AMD EPYC)."]}}